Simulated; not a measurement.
{"material": "amorphous As₃₂Ge₂₄Te₄₄", "nominal_atomic_percent": {"As": 32.0, "Ge": 24.0, "Te": 44.0}, "how_its_cells_were_made": "A learned potential (a NEP) cooled 6 melts of about 100 atoms (starting temperature 1200 K) at 0.7 K/ps, under 0.3 GPa, and another, PET-MAD, annealed them. VASP, in r²SCAN+rVV10 without spin, then relaxed each glass's atoms and volume at 0 K. The melts were cooled under a load, which was chosen to bring six trial glasses near their measured densities. So fast a quench leaves more disorder than a real glass has, and the composition may really crystallise or unmix.", "cell": "Number 5 of 6. One cell's values scatter about the glass's.", "atoms_in_the_cell": {"As": 32, "Ge": 24, "Te": 44}, "structure": {"method": "A learned potential's quench, last relaxed in r²SCAN+rVV10 by our DFT code.", "cubic_cell_side_angstrom": 14.568, "positions_angstrom": {"As": [[1.56, 0.0, 3.05], [7.8, 6.38, 2.88], [10.14, 0.65, 12.9], [5.9, 12.51, 4.7], [6.27, 0.87, 2.34], [8.21, 1.7, 14.03], [6.86, 10.77, 10.64], [5.45, 6.02, 3.72], [6.11, 7.27, 7.12], [13.35, 1.2, 0.94], [8.94, 2.51, 10.54], [8.84, 4.76, 11.5], [13.82, 13.82, 2.39], [7.59, 9.88, 5.21], [5.74, 8.25, 13.0], [8.42, 8.13, 6.75], [13.54, 12.06, 8.75], [3.79, 12.91, 11.11], [5.25, 1.46, 10.9], [10.27, 3.0, 8.49], [2.39, 13.65, 8.58], [10.14, 13.61, 2.06], [12.62, 0.28, 4.4], [3.55, 8.8, 11.96], [0.01, 14.28, 8.57], [6.82, 2.49, 9.28], [11.51, 14.33, 0.17], [5.04, 12.46, 13.23], [5.59, 12.27, 2.18], [3.43, 12.68, 4.7], [12.45, 2.31, 3.02], [7.12, 10.85, 8.2]], "Ge": [[4.13, 4.36, 0.44], [8.33, 8.78, 3.15], [0.48, 6.71, 5.66], [3.68, 3.38, 10.77], [2.62, 5.29, 7.94], [6.17, 0.42, 4.72], [9.16, 5.94, 5.55], [8.66, 1.0, 1.82], [9.44, 11.9, 0.42], [5.63, 2.07, 13.35], [2.55, 11.9, 6.9], [1.41, 12.78, 11.88], [1.18, 7.42, 1.85], [11.31, 4.92, 11.54], [12.61, 12.54, 13.1], [7.7, 0.44, 8.2], [4.36, 10.59, 10.43], [7.83, 5.9, 0.4], [12.48, 6.18, 8.29], [9.06, 4.01, 13.88], [9.43, 11.62, 8.02], [3.94, 1.03, 7.96], [13.65, 6.57, 13.55], [0.32, 3.61, 3.87]], "Te": [[3.22, 10.52, 13.92], [10.9, 8.81, 3.33], [4.56, 5.64, 9.76], [6.26, 3.49, 2.34], [0.1, 10.78, 10.79], [0.61, 8.78, 4.02], [3.98, 0.11, 14.21], [7.41, 8.23, 10.95], [7.33, 10.39, 1.16], [6.55, 4.9, 6.0], [11.99, 8.7, 7.32], [3.93, 1.64, 5.33], [11.68, 10.6, 0.18], [2.15, 3.7, 12.88], [0.49, 0.85, 5.3], [8.33, 1.27, 5.83], [12.79, 5.46, 5.52], [9.64, 5.54, 8.27], [11.19, 6.79, 1.39], [3.68, 9.79, 8.03], [3.73, 7.02, 1.35], [12.5, 3.29, 9.86], [0.52, 5.53, 11.5], [1.72, 2.37, 1.89], [9.83, 11.49, 5.46], [2.51, 5.03, 5.24], [1.94, 2.85, 8.79], [0.11, 0.35, 11.1], [0.05, 11.2, 6.51], [0.33, 8.85, 14.39], [5.85, 13.18, 8.11], [8.89, 12.93, 12.6], [10.73, 9.86, 9.48], [14.48, 5.2, 1.6], [5.82, 5.56, 13.11], [11.7, 4.03, 13.98], [12.24, 7.34, 11.27], [3.47, 10.81, 2.8], [0.76, 7.19, 8.24], [4.95, 8.33, 4.99], [9.44, 7.72, 13.95], [0.47, 12.77, 14.36], [9.93, 3.07, 2.85], [9.89, 13.94, 9.14]]}}, "density": {"method": "The volume that VASP's r²SCAN+rVV10 gave after the learned potential's quench.", "known_error": "It was about 4% under the measured density in 32 chalcogenide glasses and films.", "g_per_cm3": 5.24}, "thermal_conductivity": {"method": "Calculated by the harmonic theory of Allen and Feldman, in r²SCAN+rVV10 without spin, by our plane-wave PAW DFT code. That relaxed the cell's atoms again at its volume, to 0.003 eV/Å, and found its force constants by perturbation theory, at 300 eV and Γ. They were interpolated to 4×4×4 wavevectors. The long-ranged forces of the Born charges are left out in this cell, where the filled and empty levels at that k-point, which may be a defect's, lie within 0.5 eV, and the levels there are smeared by 0.05 eV. A mode's diffusivity sums its couplings to the others by the heat flux, and we gave that sum's delta function a Gaussian's standard deviation of 0.34 meV, which is four spacings of the lower half of the modes. The modes have Bose–Einstein statistics, and the structure is frozen at every temperature. Anharmonicity, the long free paths of sound waves, any electrons' heat and a film's interfaces are left out.", "known_error": "It usually reads low, and it failed its check on changes. For about 35 chalcogenide glasses and films at room temperature, it gave a median of about 0.75 of the measured value, and 0.6 to 1.15 for eight in ten. Most bulk selenides read about 0.7, as did Ge₂Sb₂Te₅, the best-measured film, while one laboratory's films and two Te-rich glasses mostly read high. It followed the changes among bulk Ge–Ga–Se glasses, but among like tellurides it did worse than assuming none. Other temperatures are unchecked, and many such glasses soften or crystallise below 600 K.", "at_300_k_w_per_m_k": 0.145, "along_x_y_and_z_at_300_k_w_per_m_k": [0.137, 0.133, 0.164], "by_temperature_w_per_m_k": {"100 K": 0.133, "150 K": 0.14, "200 K": 0.142, "250 K": 0.144, "300 K": 0.145, "400 K": 0.145, "500 K": 0.146, "600 K": 0.146}}, "run_times": ["r²SCAN+rVV10 relaxation, perturbation theory and Allen–Feldman sums in our DFT code (100 atoms): 1,271 s on 16 vCPUs (Intel Xeon)."]}